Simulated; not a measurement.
{"formula": "La4Co3Al16", "space_group": "P4/mmm", "property": "plasma frequency and Fermi velocity", "method": {"name": "r²SCAN", "program": "The DFT code and BoltzTraP2 26.3.1", "known_error": "In our tests on 28 metals, its plasma frequencies missed the measured ones by 13% in the median and were mostly too high, most of all in the magnets Fe and FeSn, at 1.7 and 2.6 times the measured."}, "notes": ["BoltzTraP2 interpolated the bands from 324 irreducible k-points. The sums over the Fermi surface are at 300 K, without spin–orbit coupling. The plasma frequency is Drude's, unscreened. All electrons are taken to have one mean free path λ, which isn't calculated. Correlations that make electrons heavier are left out.", "The remaining notes are on the crystal's structure and ground state.", "r²SCAN puts the magnetic metals Cr, Fe and Co too low in energy beside many of their compounds, so one that has been made can seem unstable, most of all where that element is among its competing phases."], "values": {"plasma_frequency_eV": 2.44, "rms_fermi_velocity_1e5_m_per_s": 4.46, "resistivity_times_mean_free_path_1e-16_ohm_m2": 39.3, "lowest_plasma_frequency_eV": 1.22, "highest_plasma_frequency_eV": 2.87, "resistivity_times_mean_free_path_along_best_axis_1e-16_ohm_m2": 29.1, "resistivity_times_mean_free_path_along_worst_axis_1e-16_ohm_m2": 130}, "structure": {"cell": {"a": 6.158, "c": 11.478}, "sites": [["La", "4i", 0, 0.5, 0.1952], ["Co", "1a", 0, 0, 0], ["Co", "2e", 0, 0.5, 0.5], ["Al", "2g", 0, 0, 0.2162], ["Al", "2h", 0.5, 0.5, 0.1904], ["Al", "4j", 0.2763, 0.2763, 0], ["Al", "8r", 0.2484, 0.2484, 0.3889]], "relaxed_in": "r²SCAN", "starting_structure": "a guess, made by putting other elements into a known structure and scaling its cell"}, "ground_state": {"method": "r²SCAN", "program": "dft", "energy_above_hull_meV_per_atom": 98, "magnetic_order": "none"}, "notes_on_the_results": {"notes": ["The plasma frequency is 2.87 eV in the ab plane and 1.22 along c, with a root mean square of 2.44. On their own k-mesh, these sums have 0.22 states per eV and atom at the Fermi level.", "The resistivity times λ is 29.1 × 10⁻¹⁶ Ω m² in the ab plane and 130 along c, with a harmonic mean of 39.3."]}, "run_times": {"this_property": ["r²SCAN single point with band energies, 7 runs (23 atoms, 100 k-points): from 8 s (bands at 60 k-points) to 50 s (bands at 320 k-points) on 16 vCPUs (AMD EPYC), summing to 3.3 min.", "BoltzTraP2, band interpolation and Boltzmann transport, 4 runs (23 atoms): from 2 s (8 bands, 135 irreducible k-points) to 4 s (8 bands, 324 irreducible k-points) on 4 vCPUs (AMD EPYC), summing to 12 s.", "Together these used 53 vCPU-minutes."]}}